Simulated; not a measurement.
{"material": "amorphous Ta₄₆Ti₄₄Ni₁₀", "nominal_atomic_percent": {"Ni": 10.0, "Ta": 46.0, "Ti": 44.0}, "how_its_cells_were_made": "The learned potential PET-MAD-S 1.6 cooled 6 melts of about 100 atoms (starting temperature 2000 to 2300 K) at 16 to 53 K/ps, with its pressure corrected to DFT's, to 45% of their starting temperature, and then to 300 K in a few ps. VASP, in r²SCAN at one k-point, without spin, then relaxed each glass's atoms and volume at 0 K. So fast a quench leaves more disorder than a real glass has, and the composition may really crystallise or unmix.", "cell": "Number 4 of 6. One cell's values scatter about the glass's.", "atoms_in_the_cell": {"Ni": 10, "Ta": 46, "Ti": 44}, "structure": {"method": "A learned potential's quench, relaxed in r²SCAN by VASP.", "cubic_cell_side_angstrom": 11.966, "positions_angstrom": {"Ni": [[1.18, 3.63, 10.58], [0.66, 5.63, 3.99], [5.76, 3.94, 6.39], [9.35, 5.51, 11.92], [5.97, 5.23, 3.94], [8.68, 0.53, 0.39], [6.97, 4.89, 0.27], [5.97, 7.12, 11.28], [4.58, 5.41, 8.26], [11.95, 6.78, 6.12]], "Ta": [[1.74, 0.37, 2.42], [8.59, 5.27, 2.46], [4.37, 7.8, 3.79], [11.35, 5.88, 10.28], [5.54, 2.29, 4.67], [9.82, 0.08, 5.77], [11.2, 6.28, 1.67], [0.54, 1.32, 6.82], [11.74, 1.52, 4.26], [5.38, 2.41, 8.66], [9.14, 11.86, 3.03], [10.55, 1.8, 10.93], [11.16, 1.52, 1.68], [10.88, 7.98, 8.47], [4.31, 9.47, 10.42], [4.23, 11.56, 0.98], [3.83, 0.42, 10.13], [1.26, 8.68, 7.14], [6.37, 11.68, 11.09], [1.52, 5.86, 8.33], [4.33, 11.71, 3.93], [6.21, 7.63, 8.56], [9.96, 1.2, 8.37], [6.27, 9.16, 5.96], [1.38, 11.07, 5.17], [10.17, 8.42, 11.38], [1.57, 8.15, 10.1], [8.09, 4.75, 5.19], [3.62, 9.63, 5.74], [11.93, 3.4, 8.56], [1.81, 10.86, 11.72], [7.38, 9.22, 10.41], [11.46, 3.91, 0.46], [10.34, 5.44, 7.5], [9.97, 8.59, 2.42], [8.65, 2.92, 0.94], [8.39, 7.27, 6.61], [8.69, 9.82, 7.71], [8.51, 6.66, 9.74], [2.65, 9.78, 2.8], [2.64, 1.89, 4.86], [6.97, 11.85, 5.24], [5.52, 6.43, 6.05], [3.97, 2.14, 2.28], [7.72, 1.97, 10.16], [1.38, 3.41, 2.6]], "Ti": [[8.63, 9.62, 4.69], [11.8, 10.26, 9.93], [10.15, 3.05, 6.21], [3.87, 6.56, 10.41], [11.56, 10.73, 3.13], [2.35, 10.88, 8.4], [2.47, 6.53, 5.64], [0.54, 8.65, 0.97], [7.64, 2.26, 6.87], [8.19, 10.19, 0.95], [0.64, 8.23, 3.84], [4.35, 0.56, 6.69], [9.3, 3.97, 9.77], [6.3, 3.58, 2.26], [3.16, 8.14, 0.59], [2.23, 6.34, 2.45], [3.66, 4.43, 0.69], [6.38, 9.93, 3.19], [5.6, 9.07, 0.84], [10.18, 6.54, 4.44], [6.14, 4.76, 10.14], [11.55, 10.83, 7.54], [3.39, 3.95, 6.81], [7.41, 4.95, 7.84], [3.63, 4.5, 4.02], [1.57, 5.85, 11.79], [10.94, 11.03, 0.43], [0.81, 0.83, 9.79], [3.61, 7.9, 7.98], [7.34, 7.38, 3.78], [10.66, 3.92, 3.39], [6.58, 0.75, 2.19], [7.93, 7.4, 0.79], [2.1, 1.95, 0.11], [9.2, 11.23, 10.17], [5.47, 6.31, 1.75], [2.58, 2.01, 8.32], [0.85, 4.04, 5.73], [7.24, 0.06, 8.25], [5.21, 10.44, 8.27], [10.86, 9.15, 5.69], [3.43, 3.8, 10.0], [5.41, 2.37, 11.79], [8.43, 2.28, 3.92]]}}, "density": {"method": "The volume that VASP's r²SCAN gave after the learned potential's quench.", "known_error": "Against 31 measured amorphous metals it was 3% high on average, and its root-mean-square error in a change was 9%.", "g_per_cm3": 10.7}, "resistivity": {"method": "Calculated by the Kubo–Greenwood formula, in r²SCAN without spin, by our plane-wave PAW DFT code, at 500 eV on a shifted 3×3×3 mesh. The formula's delta function is broadened to a half-width of 0.1 eV at 1/e of its height. The conductivity is averaged over the axes. The structure is VASP's relaxed one, with no thermal motion, so the temperature enters only by the Fermi function. Spin–orbit coupling, localisation beyond the cell, and a real sample's impurities, voids and surfaces are left out.", "known_error": "It narrowly missed our bar on 93 measured amorphous metals with under 40% of Mn, Fe and Co. It was about 10% low on average, and the root-mean-square error of the logarithm was 26% (32% among films), against 53% for one constant. By a split made afterwards, the 71 that are based on transition metals give 21% against 28%, with 83% of clearly different pairs in the right order, where our bar is 85%. All ten that measure over 300 µΩ cm came out at 0.4 to 0.7 of that. Only one of the 93 held nitrogen, and none was a boride or phosphide of an early transition metal.", "cautions": ["Some of these results are doubtful; see the notes after them."], "at_300_k_microohm_cm": 162.0, "at_other_broadenings_microohm_cm": {"0.05 eV": 169.0, "0.2 eV": 153.0, "0.4 eV": 147.0}, "notes_on_the_results": {"cautions": ["In this cell, the program found no broadening at which the conductivity is level at 300 K.", "Among the checked alloys that were calculated at 100 to 200 µΩ cm, one constant did as well as this method (22%), so a small difference from another such alloy may not be real."]}}, "density_of_states": {"method": "Our sums over the same levels, in r²SCAN without spin, by our plane-wave PAW DFT code, each broadened by exp(−x²/s²) with s = 0.15 eV, and counting both spins.", "known_error": "It wasn't checked against measurements. A measured Sommerfeld coefficient is larger than the bare one, by the electrons' coupling to vibrations and spins.", "at_the_fermi_level_per_ev_and_atom": 1.0}, "run_times": ["r²SCAN ground state and Kubo–Greenwood sums in our DFT code (100 atoms): 526 s on 16 vCPUs (AMD EPYC)."]}